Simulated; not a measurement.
{"formula": "Ba2AgAu3Al4", "space_group": "P-4m2", "property": "optical response and colour of a metal", "method": {"name": "r²SCAN", "program": "dft", "known_error": "In our tests on 21 metals, its reflectance near 633 nm missed the measured one by 4 percentage points in the median, but by 19 to 28 in copper, TiN and AuAl₂, and in an earlier test by 38 in VN."}, "notes": ["The spectrum is that of independent particles, without local fields or spin–orbit coupling. The free electrons' damping isn't calculated, but taken as 0.1 eV. The transitions between bands are smeared by 0.1 eV, and their lifetimes, which would smooth peaks and dips, are left out.", "A reflectance is a flat surface's at normal incidence, and the colour is that of its mirror reflection in daylight. They and ε are means over polarisations. The film is free-standing and has that mean ε, and the sunlight is AM1.5G. The sphere is far smaller than the wavelength, and a value for a range is a mean over photon energy.", "r²SCAN puts the filled d bands of Au too high, so any transitions from them begin too low, in a true metal by some tenths of an eV.", "The lowest plasmon is taken as the first energy at which ε₁ rises through zero with an ε₂ under 2, or under 5 if that zero is sharp. The strongest peak of energy loss can lie far higher. Over 8 eV ε₁ often grazes zero, so the plasmon can be many eV wide, and another zero could have counted. Its energy hasn't been tested against measurement."], "values": {"unscreened_plasma_energy_of_free_electrons_eV": 4.0, "least_unscreened_plasma_energy_over_polarisations_eV": 3.14, "polarisation_of_plasmon_and_onset": "across c", "lowest_plasmon_eV": 8.54, "interband_onset_eV": null, "reflectance_percent": {"450 nm": 58, "550 nm": 62, "633 nm": 64, "650 nm": 65}, "permittivity_at_633_nm": {"ε1": -8.9, "ε2": 16}, "interband_ε2": {"0.5 eV": 90, "0.75 eV": 48, "1 eV": 34, "1.25 eV": 29, "1.5 eV": 24, "2 eV": 16, "3 eV": 6.6, "5 eV": 6.1}, "plasmonic_quality_−ε1/ε2_at_633_nm": 0.54, "colour_CIELAB": {"L*": 84, "a*": -2, "b*": 4, "C*": 5}, "sunlight_absorbed_by_an_opaque_piece_percent": 34, "daylight_through_a_10_nm_film_percent": 28, "width_of_hyperbolic_range_eV": 0.0, "absorption_of_a_small_sphere_in_water_um2_per_um3": {"400 to 700 nm": 25, "700 to 1350 nm": 4.9}, "mean_interband_ε2_from_800_to_2500_nm": 41}, "structure": {"cell": {"a": 4.646, "c": 10.575}, "sites": [["Ba", "2g", 0, 0.5, 0.2501], ["Ag", "1a", 0, 0, 0], ["Au", "1b", 0.5, 0.5, 0], ["Au", "2g", 0, 0.5, 0.6236], ["Al", "1c", 0.5, 0.5, 0.5], ["Al", "1d", 0, 0, 0.5], ["Al", "2g", 0, 0.5, 0.8775]], "relaxed_in": "r²SCAN", "starting_structure": "a calculated one from the Alexandria database"}, "ground_state": {"method": "r²SCAN", "program": "dft", "energy_above_hull_meV_per_atom": 51, "magnetic_order": "none"}, "notes_on_the_results": {"notes": ["The free electrons' plasma energy is 4.00 eV (4.4 across c and 3.1 along c). The plasmon is given for light polarised across c, where the crystal conducts best. That polarisation's ε₁ first rises through zero at 4.43 eV, but with an ε₂ of 4.7 that is too damped to count as a plasmon. With such a loss a zero counts only if its width is under a fifth of its energy, and this one's width is 3.04 eV. The lowest zero that is sharp, or has little loss, is the plasmon at 8.54 eV.", "Up to 8 eV, the mean ε₂ of the transitions between bands has a local peak of 6.2 at 5.1 eV. For light polarised across c, the ε₂ of the transitions between bands is already over 1 at 0.3 eV, the lowest energy that is looked at, so no onset is given. A clear window, in which it stays under 1 just above the plasmon, is looked for only where the plasmon lies under 5 eV.", "At 633 nm, depending on the polarisation, it reflects 61% across c and 70% along c, a contrast of 9 points.", "The absorption of a small sphere of it in water has no strong, clear peak between 0.5 and 5 eV, but rises to 67 μm² per μm³ by 5 eV. The sphere's plasmon needs ε₁ near −3.5 and a small ε₂.", "From 3.32 eV to 4.43 eV, ε₁ is negative for one polarisation and positive for another, and that is the widest of several such stretches. But to count as hyperbolic it has to be larger in size than ε₂ in both, and no such range is 0.05 eV wide. Within that stretch it comes nearest at 3.98 eV, where ε is −1.5 + 4.8i across c and 1.9 + 5.9i along c."]}, "run_times": {"this_property": ["r²SCAN single point with independent-particle optics (10 atoms, 256 k-points, 128-point k-mesh for the optics, 133 bands, k·p interpolation between the k-points): 1.8 min on 4 vCPUs (AMD EPYC)."]}}